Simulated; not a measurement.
{"material": "amorphous Ti₅₆Co₄₄", "nominal_atomic_percent": {"Co": 44.0, "Ti": 56.0}, "how_its_cells_were_made": "The learned potential PET-OMat-S 1.0 cooled 6 melts of about 100 atoms (starting temperature 1600 to 1700 K) at 12 to 13 K/ps, with its pressure corrected to DFT's, to 45% of their starting temperature, and then to 300 K in a few ps. VASP, in r²SCAN at one k-point, with collinear spin from a ferromagnetic start, then relaxed each glass's atoms and volume at 0 K. So fast a quench leaves more disorder than a real glass has, and the composition may really crystallise or unmix.", "cell": "Number 3 of 6. One cell's values scatter about the glass's.", "atoms_in_the_cell": {"Co": 44, "Ti": 56}, "structure": {"method": "A learned potential's quench, relaxed in r²SCAN by VASP.", "cubic_cell_side_angstrom": 11.124, "positions_angstrom": {"Co": [[2.63, 3.61, 11.04], [4.35, 9.72, 10.84], [4.8, 1.49, 2.8], [11.11, 5.36, 5.51], [3.47, 3.92, 8.7], [9.72, 0.76, 2.91], [1.09, 10.53, 8.08], [7.79, 1.95, 7.25], [5.74, 8.33, 7.7], [0.37, 1.88, 7.58], [6.18, 2.5, 1.04], [4.6, 3.95, 2.14], [8.23, 4.17, 2.77], [5.92, 8.81, 3.62], [2.64, 0.09, 1.51], [0.35, 5.77, 8.19], [3.63, 7.93, 9.01], [4.77, 0.39, 9.2], [9.85, 7.79, 4.42], [9.44, 5.57, 0.95], [8.26, 9.13, 7.95], [2.36, 7.76, 0.05], [4.17, 0.62, 6.46], [8.33, 0.18, 9.26], [11.12, 0.87, 9.77], [10.63, 1.44, 5.02], [8.31, 0.45, 4.99], [4.6, 4.41, 6.19], [6.99, 5.84, 10.37], [10.64, 9.07, 6.76], [8.29, 5.56, 5.11], [10.36, 3.15, 11.04], [3.57, 7.22, 6.64], [2.58, 2.74, 6.8], [9.97, 7.6, 8.84], [5.06, 6.58, 2.84], [1.77, 9.51, 3.47], [7.2, 3.9, 9.01], [4.93, 9.39, 5.82], [6.28, 2.21, 5.35], [9.69, 8.06, 1.86], [1.32, 5.26, 3.31], [8.31, 9.82, 0.37], [2.14, 9.34, 5.96]], "Ti": [[8.1, 3.61, 0.26], [6.34, 8.31, 1.45], [7.74, 6.99, 3.35], [1.62, 0.56, 6.01], [9.68, 0.23, 7.05], [9.64, 6.83, 6.66], [3.96, 1.54, 0.23], [8.45, 7.59, 10.96], [2.52, 5.87, 9.69], [0.08, 7.44, 10.79], [9.57, 5.31, 9.58], [2.18, 5.15, 6.88], [7.22, 4.38, 6.8], [6.63, 1.57, 9.91], [7.44, 6.88, 8.26], [0.93, 7.57, 2.42], [3.83, 2.38, 4.83], [10.7, 9.97, 4.54], [1.06, 0.82, 3.21], [5.16, 2.52, 7.65], [11.1, 10.0, 1.35], [0.65, 4.9, 0.81], [10.18, 9.84, 9.54], [4.99, 5.72, 8.19], [4.96, 7.18, 10.65], [5.86, 6.75, 5.62], [6.12, 11.05, 4.45], [7.95, 9.03, 5.66], [6.51, 9.57, 9.73], [10.32, 2.95, 2.41], [2.56, 1.37, 8.77], [10.16, 5.6, 3.29], [3.6, 10.83, 3.96], [0.9, 3.58, 9.2], [3.59, 9.91, 7.85], [8.34, 9.88, 2.83], [6.17, 4.23, 4.07], [9.25, 2.41, 9.02], [3.66, 7.97, 4.27], [8.73, 2.96, 4.95], [3.44, 5.21, 4.25], [7.47, 1.81, 2.83], [5.06, 4.07, 10.5], [5.83, 10.97, 1.39], [9.11, 0.85, 0.45], [0.99, 3.23, 4.91], [1.98, 10.14, 10.36], [1.09, 7.4, 5.27], [6.47, 5.38, 1.43], [1.31, 8.09, 8.14], [2.5, 3.07, 2.34], [10.26, 3.86, 7.0], [3.47, 8.91, 1.73], [6.52, 11.04, 7.27], [1.03, 1.63, 0.48], [3.26, 5.83, 1.44]]}}, "density": {"method": "The volume that VASP's r²SCAN gave after the learned potential's quench.", "known_error": "Against 31 measured amorphous metals it was 3% high on average, and its root-mean-square error in a change was 9%.", "g_per_cm3": 6.36}}